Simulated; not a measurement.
{"material": "amorphous Al₀.₆Si₀.₄O₁.₇ on monolayer WS₂", "family": "amorphous insulators on monolayer channels", "design": {"channel": "WS2", "host": "Al", "guest": "Si", "share": 0.4, "nitrogen": 0}, "what": "one periodic stack of amorphous Al₀.₆Si₀.₄O₁.₇ and monolayer WS₂, with two interfaces", "formula": "Al30W12H8O89S24Si20", "method": "A stack is periodic, with one perfect trigonal prismatic sheet of 12 formula units between the two faces of a film of the insulator. The film was melted and quenched alone by the learned potential PET-MAD, with every mass set to 25 u, and four hydrogens on each face, which extra anions balance (two H₂O in an oxide). Restraints kept it within 21 Å, the anions apart, and each hydrogen on an anion near its face. That potential, with D3's dispersion, laid the sheet on the film and set the stack's height. Then r²SCAN+rVV10 relaxed its atoms for up to about eight steps at Γ, and r²SCAN at one other k-point lined up the sheet and the film's middle by the potentials at their atoms. The insulator's edges are medians over 6 cells of the glass alone, which PET-MAD quenched and r²SCAN relaxed. They are from PBE0 with 1/ε∞ of exact exchange, in one snapshot of PET-MAD's zero-point and 300 K vibrations. The sheet is cut from the 2H crystal, as r²SCAN+rVV10 relaxes that. Its edges are the free sheet's in HSE06, each moved as spin–orbit coupling moves r²SCAN's. The code is our DFT code, but for the crystal, the spin–orbit shifts and the glass's ε∞, which are VASP's.", "check_against_measurements": {"summary": "This method failed its check, against 20 barriers for holes by photoemission on MoS₂ and WS₂ of one or more layers. A change of insulator was 1.31 eV off (root mean square), where 0.5 was allowed and predicting no change gives 1.28. The values were 1.0 eV off, and the worst, one each of TiO₂ and ZnO, 2.5 eV. Three changes of channel on silica were 0.95 eV off, against 0.57. Six conduction edges by internal photoemission were from 0.4 eV too low to 1.4 eV too high. These figures are from before hydrogen was tethered to the anions in the melt. The channel's gap, which the barrier for electrons subtracts, is unchecked, as are the density, the permittivity and the bonds.", "properties": {}}, "caveats": ["The barriers rest on the dipoles of the film's faces, which the potential and the assumed amount of hydrogen set, and the standard errors leave that out. The potential feels no long-range field, and nothing keeps a film unpolarised. So a stack's barriers are for the film's middle, between faces whose own can differ by 2 eV. An insulator that is grown on a sheet may meet it quite differently, and its screening of the sheet's gap isn't included.", "A stack has a gap if r²SCAN gives it over 0.3 eV at its one k-point. The others are averaged in, and the mean is unsound if they are the majority.", "By our own rule, a cell is partly crystallised if its cations' strongest Bragg peak is over half a perfect crystal's. Glassy ones have 0.15 to 0.4 of it, and some lie between.", "The hybrid's gaps of these glasses can miss those of real films by about 2 eV either way. Silica's is 9.9 eV against a measured 8.9 (Afanas'ev and Stesmans, 2000).", "The quick quench leaves defects in some films, such as molecules of water, or silicon with under four anions."], "against_photoemission": "This very pair wasn't compared. In the check's Al₂O₃ on monolayer WS₂, the barrier for holes is 0.32 eV above one group's measured value. This design may miss by another amount.", "this_stack": {"electron_barrier_ev": 2.116, "hole_barrier_ev": 3.93, "r2scan_gap_at_one_k_point_ev": 2.469}, "mean_of_all_stacks": {"electron_barrier_ev": 2.012, "hole_barrier_ev": 4.038, "percent_with_a_gap": 100.0}, "partly_crystallised": false, "strongest_bragg_peak_of_the_cations": 0.199, "closest_pair_across_without_hydrogen": {"atoms": "S–Al", "angstrom": 2.88}, "hydrogens_on_no_anion": 0, "quench_ps": 14.1, "structure_from_learned_potential": {"lattice_angstrom": [[10.97, 0.0, 0.0], [-5.485, 9.5, 0.0], [0.0, 0.0, 26.042]], "sites_fractional": [["W", 0.1963, 0.6862, 0.0512], ["S", 0.8647, 0.3555, 0.9931], ["S", 0.8612, 0.353, 0.1114], ["W", 0.3622, 0.019, 0.0507], ["S", 0.0294, 0.6863, 0.9913], ["S", 0.0301, 0.6874, 0.1114], ["W", 0.1953, 0.1859, 0.0512], ["S", 0.8637, 0.8544, 0.9907], ["S", 0.8623, 0.8523, 0.1111], ["W", 0.3623, 0.5192, 0.0508], ["S", 0.029, 0.1873, 0.9918], ["S", 0.0295, 0.186, 0.1118], ["W", 0.529, 0.8522, 0.0509], ["S", 0.1953, 0.5189, 0.9912], ["S", 0.1974, 0.521, 0.1117], ["W", 0.5295, 0.3533, 0.0505], ["S", 0.1958, 0.0201, 0.9909], ["S", 0.1963, 0.0196, 0.1109], ["W", 0.6968, 0.6868, 0.0502], ["S", 0.3617, 0.3522, 0.991], ["S", 0.3631, 0.3526, 0.111], ["W", 0.8628, 0.0194, 0.0516], ["S", 0.529, 0.6861, 0.9905], ["S", 0.5305, 0.6858, 0.1096], ["W", 0.696, 0.1859, 0.0512], ["S", 0.3627, 0.8525, 0.9907], ["S", 0.3633, 0.8538, 0.1109], ["W", 0.8629, 0.5214, 0.0517], ["S", 0.5298, 0.1859, 0.9907], ["S", 0.5294, 0.1865, 0.1101], ["W", 0.0292, 0.8532, 0.051], ["S", 0.6967, 0.5196, 0.9906], ["S", 0.695, 0.5202, 0.1106], ["W", 0.0304, 0.3535, 0.0522], ["S", 0.6964, 0.0187, 0.9916], ["S", 0.6947, 0.0194, 0.1113], ["Al", 0.6347, 0.0397, 0.6761], ["Si", 0.8162, 0.6076, 0.6895], ["Al", 0.1051, 0.4638, 0.2641], ["O", 0.6211, 0.4089, 0.4778], ["Al", 0.3665, 0.7203, 0.2635], ["Si", 0.8337, 0.4514, 0.2435], ["Si", 0.3611, 0.0293, 0.654], ["Si", 0.3942, 0.0097, 0.2575], ["O", 0.8043, 0.7455, 0.6855], ["O", 0.0386, 0.4155, 0.6037], ["O", 0.359, 0.5425, 0.7671], ["O", 0.7451, 0.9221, 0.2373], ["Si", 0.3605, 0.7753, 0.3875], ["Al", 0.2157, 0.0133, 0.7474], ["Si", 0.132, 0.8182, 0.591], ["O", 0.5466, 0.7616, 0.4925], ["O", 0.0113, 0.1799, 0.6628], ["O", 0.3407, 0.3456, 0.8504], ["O", 0.275, 0.8574, 0.3935], ["Si", 0.2535, 0.1033, 0.5604], ["O", 0.9424, 0.3963, 0.2313], ["Al", 0.8676, 0.5803, 0.3464], ["O", 0.1104, 0.6726, 0.569], ["O", 0.5935, 0.8201, 0.7852], ["O", 0.9812, 0.3763, 0.7163], ["O", 0.7793, 0.6714, 0.3352], ["O", 0.2516, 0.1251, 0.8016], ["O", 0.6101, 0.3276, 0.829], ["O", 0.0092, 0.1131, 0.874], ["O", 0.5127, 0.6151, 0.6923], ["O", 0.8173, 0.5174, 0.4094], ["Al", 0.8344, 0.0604, 0.8747], ["Al", 0.7738, 0.4168, 0.5144], ["O", 0.3035, 0.4029, 0.3469], ["O", 0.8382, 0.9, 0.5271], ["Al", 0.6584, 0.8623, 0.5467], ["O", 0.9541, 0.5962, 0.6824], ["O", 0.0285, 0.0251, 0.4547], ["O", 0.521, 0.8942, 0.4069], ["Si", 0.6538, 0.4559, 0.5928], ["Si", 0.7065, 0.989, 0.7679], ["O", 0.4927, 0.3921, 0.7615], ["O", 0.2082, 0.941, 0.5473], ["O", 0.0416, 0.6992, 0.331], ["O", 0.3359, 0.1377, 0.6184], ["Si", 0.9051, 0.0299, 0.4843], ["Al", 0.4024, 0.4471, 0.7195], ["O", 0.8689, 0.3658, 0.7993], ["O", 0.1172, 0.0493, 0.7026], ["O", 0.5141, 0.4454, 0.5709], ["O", 0.6811, 0.3689, 0.2166], ["O", 0.2375, 0.8708, 0.6402], ["Al", 0.6734, 0.2348, 0.3341], ["Al", 0.3612, 0.3825, 0.4048], ["O", 0.7492, 0.261, 0.4843], ["O", 0.2293, 0.91, 0.2829], ["O", 0.984, 0.8096, 0.6016], ["O", 0.8303, 0.9839, 0.7387], ["O", 0.433, 0.3639, 0.2636], ["O", 0.4516, 0.6586, 0.8634], ["Al", 0.4589, 0.7153, 0.7323], ["O", 0.0926, 0.971, 0.3639], ["O", 0.9471, 0.1876, 0.5033], ["O", 0.4456, 0.9016, 0.2457], ["Al", 0.4574, 0.3748, 0.51], ["O", 0.764, 0.0892, 0.8174], ["O", 0.2651, 0.2066, 0.4144], ["O", 0.3557, 0.1983, 0.5162], ["O", 0.3372, 0.7693, 0.7311], ["O", 0.3723, 0.0669, 0.713], ["O", 0.0168, 0.1586, 0.3715], ["O", 0.5271, 0.6072, 0.3082], ["O", 0.246, 0.5514, 0.5332], ["O", 0.5151, 0.0566, 0.6337], ["O", 0.4969, 0.7188, 0.218], ["O", 0.3648, 0.7287, 0.3298], ["O", 0.5131, 0.0691, 0.8469], ["Si", 0.6176, 0.846, 0.4352], ["Al", 0.042, 0.3794, 0.7851], ["O", 0.7842, 0.5736, 0.5535], ["O", 0.1835, 0.6489, 0.2469], ["O", 0.1488, 0.4044, 0.8408], ["O", 0.778, 0.1947, 0.8935], ["Al", 0.959, 0.3038, 0.6549], ["O", 0.0515, 0.3928, 0.3242], ["Si", 0.1061, 0.0949, 0.3994], ["Si", 0.2228, 0.7488, 0.7741], ["Al", 0.3318, 0.4996, 0.8339], ["O", 0.6331, 0.068, 0.7407], ["Al", 0.1479, 0.2226, 0.8343], ["O", 0.969, 0.4521, 0.512], ["O", 0.686, 0.4909, 0.6521], ["Al", 0.936, 0.5009, 0.7417], ["O", 0.6626, 0.6347, 0.8264], ["Al", 0.3626, 0.6025, 0.4833], ["O", 0.7868, 0.4195, 0.3076], ["O", 0.2853, 0.4989, 0.2573], ["Al", 0.1676, 0.8732, 0.3511], ["O", 0.7872, 0.5384, 0.7495], ["Al", 0.6553, 0.4916, 0.7952], ["Si", 0.6124, 0.7448, 0.8424], ["O", 0.1344, 0.1359, 0.58], ["O", 0.9678, 0.3361, 0.4195], ["Si", 0.9576, 0.2661, 0.3622], ["Si", 0.1008, 0.5244, 0.5579], ["Al", 0.6593, 0.152, 0.5877], ["Si", 0.9093, 0.2994, 0.4767], ["Si", 0.3815, 0.4577, 0.2935], ["O", 0.5565, 0.4724, 0.3885], ["O", 0.6794, 0.7542, 0.5939], ["Si", 0.6291, 0.6306, 0.3559], ["O", 0.7656, 0.9811, 0.449], ["Al", 0.8366, 0.7607, 0.5675], ["O", 0.311, 0.8043, 0.8299], ["O", 0.6005, 0.2604, 0.389], ["Al", 0.4211, 0.2674, 0.8132], ["Si", 0.6525, 0.4063, 0.4161], ["Al", 0.0007, 0.1057, 0.7234], ["O", 0.6356, 0.7345, 0.4006], ["O", 0.5217, 0.1502, 0.2918], ["O", 0.6767, 0.3221, 0.5732], ["O", 0.7177, 0.876, 0.8772], ["O", 0.0984, 0.5825, 0.7777], ["O", 0.0693, 0.2283, 0.7735], ["O", 0.3143, 0.6442, 0.4266], ["O", 0.5973, 0.8651, 0.6786], ["O", 0.9184, 0.6231, 0.2387], ["Al", 0.5104, 0.2724, 0.2406], ["Al", 0.7163, 0.2314, 0.8302], ["Al", 0.0867, 0.7266, 0.2646], ["O", 0.3932, 0.4597, 0.4684], ["O", 0.2954, 0.3331, 0.6756], ["O", 0.7737, 0.1858, 0.6415], ["O", 0.7947, 0.1805, 0.3426], ["Al", 0.6593, 0.7509, 0.662], ["O", 0.1487, 0.8406, 0.7658], ["O", 0.6517, 0.0101, 0.5571], ["O", 0.3884, 0.1091, 0.2132], ["Al", 0.1728, 0.1806, 0.6467], ["H", 0.5969, 0.7987, 0.2228], ["H", 0.79, 0.8947, 0.2631], ["H", 0.4971, 0.6342, 0.2084], ["H", 0.7302, 0.9931, 0.2533], ["H", 0.8148, 0.2593, 0.9222], ["H", 0.3522, 0.7515, 0.8447], ["H", 0.5009, 0.0644, 0.8838], ["H", 0.4442, 0.9712, 0.8345]]}, "structure_after_r2scan": {"lattice_angstrom": [[10.97, 0.0, 0.0], [-5.485, 9.5, 0.0], [0.0, 0.0, 26.042]], "sites_fractional": [["W", 0.2713, 0.6938, 0.0475], ["S", 0.9397, 0.3621, 0.9884], ["S", 0.9376, 0.3605, 0.108], ["W", 0.4369, 0.0264, 0.0479], ["S", 0.1045, 0.6932, 0.9871], ["S", 0.105, 0.6949, 0.1078], ["W", 0.2714, 0.1938, 0.0482], ["S", 0.9374, 0.8608, 0.9867], ["S", 0.9382, 0.8606, 0.1076], ["W", 0.4381, 0.5272, 0.0481], ["S", 0.1067, 0.1952, 0.9878], ["S", 0.1045, 0.1934, 0.1085], ["W", 0.6044, 0.86, 0.0471], ["S", 0.2716, 0.5265, 0.9876], ["S", 0.2715, 0.528, 0.1084], ["W", 0.6046, 0.3608, 0.0486], ["S", 0.2714, 0.028, 0.987], ["S", 0.269, 0.0247, 0.1074], ["W", 0.7714, 0.6941, 0.0474], ["S", 0.4384, 0.3607, 0.988], ["S", 0.4378, 0.3603, 0.1089], ["W", 0.9392, 0.0277, 0.0475], ["S", 0.6036, 0.6923, 0.9873], ["S", 0.6056, 0.6946, 0.1078], ["W", 0.7709, 0.194, 0.0478], ["S", 0.4375, 0.8605, 0.987], ["S", 0.4383, 0.8601, 0.1077], ["W", 0.938, 0.528, 0.0479], ["S", 0.6026, 0.1943, 0.9884], ["S", 0.6038, 0.1925, 0.1084], ["W", 0.1039, 0.8602, 0.0469], ["S", 0.7706, 0.5263, 0.9875], ["S", 0.7721, 0.5287, 0.1081], ["W", 0.1055, 0.3605, 0.0482], ["S", 0.7728, 0.0282, 0.9874], ["S", 0.7712, 0.0267, 0.1076], ["Al", 0.613, 0.0365, 0.6759], ["Si", 0.7945, 0.6052, 0.6893], ["Al", 0.0928, 0.466, 0.2638], ["O", 0.5964, 0.3971, 0.4771], ["Al", 0.3557, 0.7222, 0.2614], ["Si", 0.8198, 0.4537, 0.2445], ["Si", 0.3385, 0.0239, 0.6535], ["Si", 0.3757, 0.0099, 0.2558], ["O", 0.7808, 0.7423, 0.6858], ["O", 0.0181, 0.411, 0.6027], ["O", 0.3338, 0.5384, 0.7672], ["O", 0.7428, 0.9393, 0.2708], ["Si", 0.3522, 0.7788, 0.3855], ["Al", 0.1939, 0.0099, 0.7477], ["Si", 0.1096, 0.8112, 0.5906], ["O", 0.5299, 0.7593, 0.492], ["O", 0.9878, 0.1753, 0.6634], ["O", 0.3138, 0.3424, 0.8505], ["O", 0.2683, 0.8626, 0.3918], ["Si", 0.2267, 0.0969, 0.5605], ["O", 0.9287, 0.3991, 0.232], ["Al", 0.8568, 0.5764, 0.3491], ["O", 0.0905, 0.6675, 0.5675], ["O", 0.5688, 0.8162, 0.7851], ["O", 0.9578, 0.3724, 0.7159], ["O", 0.77, 0.6692, 0.339], ["O", 0.2294, 0.1199, 0.8021], ["O", 0.5844, 0.3234, 0.8289], ["O", 0.9827, 0.1139, 0.8759], ["O", 0.4894, 0.6114, 0.6927], ["O", 0.7995, 0.5083, 0.4116], ["Al", 0.807, 0.0578, 0.8775], ["Al", 0.7531, 0.4124, 0.5132], ["O", 0.2899, 0.4106, 0.3471], ["O", 0.8203, 0.8968, 0.5274], ["Al", 0.6393, 0.8595, 0.5468], ["O", 0.9323, 0.5937, 0.6826], ["O", 0.0171, 0.0271, 0.4562], ["O", 0.5127, 0.8954, 0.4054], ["Si", 0.6334, 0.4523, 0.5917], ["Si", 0.6831, 0.9862, 0.7692], ["O", 0.4669, 0.388, 0.7617], ["O", 0.1816, 0.9348, 0.5469], ["O", 0.0303, 0.6965, 0.3326], ["O", 0.3093, 0.1306, 0.6183], ["Si", 0.8901, 0.0275, 0.4849], ["Al", 0.3769, 0.4431, 0.7194], ["O", 0.8434, 0.3614, 0.7987], ["O", 0.0949, 0.0467, 0.7032], ["O", 0.4928, 0.44, 0.5699], ["O", 0.6663, 0.3737, 0.2184], ["O", 0.2172, 0.8648, 0.639], ["Al", 0.6584, 0.2308, 0.3323], ["Al", 0.3457, 0.3811, 0.4036], ["O", 0.7282, 0.2549, 0.4842], ["O", 0.2119, 0.9115, 0.283], ["O", 0.9605, 0.7993, 0.6025], ["O", 0.8082, 0.9813, 0.7407], ["O", 0.4118, 0.3589, 0.2645], ["O", 0.4275, 0.6556, 0.8634], ["Al", 0.4353, 0.7113, 0.7327], ["O", 0.0721, 0.9636, 0.3656], ["O", 0.9288, 0.1851, 0.5029], ["O", 0.4195, 0.8983, 0.2408], ["Al", 0.4347, 0.3688, 0.5093], ["O", 0.7352, 0.0838, 0.8194], ["O", 0.2511, 0.2044, 0.4118], ["O", 0.3281, 0.1933, 0.5163], ["O", 0.3132, 0.7646, 0.7308], ["O", 0.349, 0.0616, 0.7125], ["O", 0.0004, 0.1544, 0.3716], ["O", 0.5195, 0.6035, 0.308], ["O", 0.2247, 0.5451, 0.5309], ["O", 0.4934, 0.0537, 0.6331], ["O", 0.5161, 0.7436, 0.2252], ["O", 0.3601, 0.7345, 0.3279], ["O", 0.4901, 0.065, 0.8502], ["Si", 0.6035, 0.8423, 0.4348], ["Al", 0.0175, 0.3768, 0.7853], ["O", 0.762, 0.5697, 0.5515], ["O", 0.1693, 0.6498, 0.2478], ["O", 0.1234, 0.4036, 0.8414], ["O", 0.7595, 0.2015, 0.8938], ["Al", 0.9372, 0.3004, 0.6546], ["O", 0.0383, 0.3886, 0.3232], ["Si", 0.0901, 0.0915, 0.3998], ["Si", 0.1984, 0.744, 0.7738], ["Al", 0.3062, 0.4973, 0.8341], ["O", 0.6102, 0.0637, 0.7404], ["Al", 0.1209, 0.2227, 0.8363], ["O", 0.9488, 0.4471, 0.5106], ["O", 0.6666, 0.4892, 0.6507], ["Al", 0.9103, 0.4953, 0.7415], ["O", 0.6383, 0.6311, 0.8255], ["Al", 0.3451, 0.6006, 0.4817], ["O", 0.7748, 0.4181, 0.309], ["O", 0.2782, 0.5083, 0.2568], ["Al", 0.1542, 0.873, 0.3514], ["O", 0.7613, 0.5327, 0.7486], ["Al", 0.6306, 0.4871, 0.7949], ["Si", 0.5884, 0.7411, 0.8423], ["O", 0.1067, 0.1279, 0.5806], ["O", 0.9441, 0.3289, 0.4179], ["Si", 0.9416, 0.2617, 0.3607], ["Si", 0.0803, 0.5188, 0.5565], ["Al", 0.638, 0.1478, 0.5871], ["Si", 0.8881, 0.2938, 0.4757], ["Si", 0.3687, 0.4602, 0.2935], ["O", 0.5404, 0.4648, 0.3879], ["O", 0.6588, 0.75, 0.5936], ["Si", 0.6168, 0.6254, 0.3569], ["O", 0.7534, 0.9764, 0.4478], ["Al", 0.8157, 0.7562, 0.5676], ["O", 0.2859, 0.7996, 0.8296], ["O", 0.5857, 0.2525, 0.3879], ["Al", 0.3953, 0.2646, 0.814], ["Si", 0.6337, 0.3965, 0.4159], ["Al", 0.978, 0.1026, 0.7244], ["O", 0.6177, 0.7263, 0.4017], ["O", 0.5067, 0.1473, 0.2904], ["O", 0.6564, 0.3186, 0.5724], ["O", 0.6933, 0.8721, 0.877], ["O", 0.0734, 0.5781, 0.7774], ["O", 0.0462, 0.2261, 0.7744], ["O", 0.3026, 0.6473, 0.4249], ["O", 0.5752, 0.8621, 0.6775], ["O", 0.9037, 0.6253, 0.2404], ["Al", 0.4943, 0.2736, 0.2403], ["Al", 0.6926, 0.2301, 0.8314], ["Al", 0.0724, 0.7271, 0.2655], ["O", 0.3752, 0.4571, 0.4671], ["O", 0.2726, 0.3305, 0.6745], ["O", 0.7517, 0.1828, 0.641], ["O", 0.7798, 0.1739, 0.3391], ["Al", 0.6356, 0.7467, 0.662], ["O", 0.1251, 0.8364, 0.7652], ["O", 0.6314, 0.0068, 0.5562], ["O", 0.3712, 0.1129, 0.2128], ["Al", 0.149, 0.1753, 0.6473], ["H", 0.604, 0.8246, 0.2408], ["H", 0.7953, 0.9105, 0.2924], ["H", 0.5348, 0.6668, 0.2227], ["H", 0.746, 0.0186, 0.2885], ["H", 0.8147, 0.2756, 0.9182], ["H", 0.3274, 0.7478, 0.8451], ["H", 0.4781, 0.0579, 0.8871], ["H", 0.4208, 0.9689, 0.8369]]}, "definitions": "The barrier for holes is the channel's valence edge less the insulator's, and that for electrons is the insulator's conduction edge less the channel's. By our own rule, the glass's valence edge passes over one filled level for every 20 anions, which in oxides usually puts it 0.2 to 0.7 eV under the highest, and with nitrogen can put it further. Its conduction edge passes over up to as many empty levels that are spread over fewer than ten atoms.", "run_times": ["r²SCAN and HSE06 on the channel in our DFT code, 2 runs (3 to 12 atoms): 22 to 28 s each on 16 vCPUs (AMD EPYC, Intel Xeon).", "melt, quench and vibrations of the glass with PET-MAD, 6 runs (116 atoms): 2,317 to 2,415 s each on 4 vCPUs (AMD EPYC).", "r²SCAN relaxation of the glass in our DFT code, 6 runs (116 atoms): 118 to 211 s each on 16 vCPUs (AMD EPYC, Intel Xeon).", "levels of the glass in our DFT code, once with HSE06 and twice with dielectric-dependent PBE0, 6 runs (116 atoms): 167 to 314 s each on 16 vCPUs (AMD EPYC, Intel Xeon).", "melt and quench of the film with PET-MAD, 16 runs (147 atoms): 955 to 2,383 s each on 4 vCPUs (AMD EPYC, Intel Xeon).", "relaxation of the sheet on the film with PET-MAD and D3, 16 runs (183 atoms): 334 to 704 s each on 4 vCPUs (AMD EPYC, Intel Xeon).", "r²SCAN+rVV10 relaxation of the stack in our DFT code, 16 runs (183 atoms): 50 to 267 s each on 16 vCPUs (AMD EPYC, Intel Xeon)."]}